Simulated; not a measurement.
{"formula": "Rb2Li2GeO4", "space_group": "P-1", "property": "large polarons", "method": {"name": "r²SCAN, by Fröhlich's model and Feynman's solution of it, from the band masses, the Born charges and the vibrations at Γ", "program": "dft", "known_error": "In our tests on six simple semiconductors and halides, the electrons' coupling lay within 20% of the value that follows from measurements in five (listed by Devreese, arXiv:cond-mat/0004497) and was half of it in CuCl (whose measured phonon we took from memory), and holes, edges of d or f bands and compounds of Pb, Bi or Po weren't tested."}, "notes": ["Masses are in electron masses, at the polar phonons' energy from each band edge, and α is the Fröhlich coupling. The model leaves out short-range forces, which can trap a carrier whatever its α.", "Here k is in the reciprocal vectors of the cell that is given.", "The remaining notes are on the crystal's structure and ground state.", "The gap in r²SCAN is typically 20 to 30% too narrow, by our tests."], "caution": "Some of these results are doubtful; see the notes after them.", "structure": {"cell": {"a": 5.596, "b": 5.727, "c": 8.802, "alpha": 83.55, "beta": 74.19, "gamma": 85.35}, "sites": [["Rb", "2i", 0.0275, 0.1505, 0.2695], ["Rb", "2i", 0.2867, 0.7236, 0.0217], ["Li", "2i", 0.195, 0.5898, 0.4203], ["Li", "2i", 0.4273, 0.1836, 0.4392], ["Ge", "2i", 0.3556, 0.3148, 0.7235], ["O", "2i", 0.1327, 0.3595, 0.6103], ["O", "2i", 0.2285, 0.2015, 0.9179], ["O", "2i", 0.401, 0.8673, 0.3916], ["O", "2i", 0.4874, 0.4284, 0.2779]], "relaxed_in": "r²SCAN", "starting_structure": "a calculated one from the Materials Project"}, "values": {"electron_frohlich_coupling": 3.32, "electron_polaron_binding_meV": 135, "electron_polaron_mass_m_e": 0.9, "hole_frohlich_coupling": 11.9, "hole_polaron_binding_meV": null, "hole_polaron_mass_m_e": null, "mean_longitudinal_polar_phonon_meV": 39}, "ground_state": {"method": "r²SCAN", "program": "dft", "energy_above_hull_meV_per_atom": 0, "magnetic_order": "none"}, "notes_on_the_results": {"notes": ["ε∞ is 2.74 and ε₀ is 8.50, and 1/ε∞ − 1/ε₀, as a mean over directions, is 0.247. The longitudinal polar modes that screen most lie between 14 and 96 meV. One mean stands for them only roughly.", "Electrons, at Γ: the conductivity mass is 0.44, and α uses ⟨√m⟩² = 0.44. Summed over the polar modes, α is 3.32, and with a mean phonon of 39 meV the length √(ħ/2mω) is 15.0 Å. The polaron is bound by 135 meV, and its mass is 0.90.", "Holes, at the zone-boundary point k = (0, 0, 0.5): the conductivity mass is 4.3, and α uses ⟨√m⟩² = 5.7. Summed over the polar modes, α is 11.93, and with a mean phonon of 39 meV the length √(ħ/2mω) is 4.1 Å. The polaron is bound by 700 meV, and its mass is 4000. With the band's anisotropy, the coupling is taken to add to the polaron's mass as α = 15.52 would in a round band. By direction and band, the masses run from about 2.0 to 36 or more, so one mass stands for them only roughly. The polaron's binding and mass count as no value, since so strongly coupled a carrier may well trap itself and hop, which a large polaron's model doesn't describe."]}, "run_times": {"this_property": ["r²SCAN DFPT Γ-point phonons, permittivity and Born charges with their ground state (18 atoms, 36 k-points, further k-points of its own for the field's response): 2.2 min on 4 vCPUs (Intel Xeon 6975P-C).", "r²SCAN single point with band energies, 2 runs (18 atoms, 36 k-points, bands at 189 k-points): 13 to 56 s each on 16 vCPUs.", "Together these used 27 vCPU-minutes."]}}